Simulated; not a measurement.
{"formula": "C4H5O3F3", "space_group": "C2", "property": "refractive index and optical absorption", "method": {"name": "r²SCAN+rVV10 by independent particles, moved to HSE06's gap, without excitons, local fields, phonons or spin–orbit coupling", "program": "dft", "known_error": "In our tests on three crystals of molecules or rare-gas atoms the refractive index was 6 to 9% too high, partly because their relaxed cells are denser than the measured ones."}, "notes": ["Local fields, which are strong in a molecule or a molecular ion, would lower the index most along its bonds, and can halve the birefringence, though they hardly changed a carbonate's.", "The onsets rest on HSE06's gap, which is too narrow in such crystals, and leave out excitons, which lower a real edge and so take back much of that error, or reverse it. In our two tests, that gap lay 0.3 and 0.4 eV above the measured edge of absorption.", "Coordinates of k are in the reciprocal axes of the conventional cell.", "The remaining notes are on the crystal's structure and ground state.", "In a crystal of molecules, the gap in r²SCAN+rVV10 was typically 35 to 45% narrower than by G₀W₀ in our tests."], "values": {"refractive_index_at_long_wavelengths": 1.49, "electronic_permittivity": 2.22, "refractive_index_at_589_nm": 1.5, "refractive_index_at_589_nm_by_polarisation": {"nearly perpendicular to the bc plane": 1.43, "along b": 1.51, "at 9° from c": 1.56}, "birefringence_at_long_wavelengths": 0.126, "birefringence_at_589_nm": 0.131, "abbe_number": 80, "onset_of_direct_absorption_at_1_per_μm_eV": 7.05, "onset_above_band_gap_eV": 0.08, "onset_of_direct_absorption_at_10_per_μm_eV": 8.28, "direct_absorption_at_589_nm_per_μm": 0, "efficiency_of_an_ideal_solar_cell_0.5_μm_thick_by_direct_absorption_percent": 0.0}, "structure": {"cell": {"a": 10.397, "b": 5.823, "c": 10.226, "beta": 113.33}, "sites": [["C", "4c", 0.0574, 0, 0.2706], ["C", "4c", 0.1682, 0.7464, 0.142], ["C", "4c", 0.1726, 0.9784, 0.2156], ["C", "4c", 0.1824, 0.5027, 0.6609], ["H", "4c", 0.0436, 0.9785, 0.8181], ["H", "4c", 0.0628, 0.169, 0.3177], ["H", "4c", 0.069, 0.8689, 0.3502], ["H", "4c", 0.1581, 0.4212, 0.1701], ["H", "4c", 0.2195, 0.1325, 0.0667], ["O", "4c", 0.157, 0.5725, 0.2171], ["O", "4c", 0.1596, 0.1583, 0.119], ["O", "4c", 0.1761, 0.7358, 0.0265], ["F", "4c", 0.0808, 0.4935, 0.7112], ["F", "4c", 0.1568, 0.339, 0.5621], ["F", "4c", 0.1705, 0.7067, 0.5959]], "relaxed_in": "r²SCAN+rVV10", "starting_structure": "a measured one from the Crystallography Open Database"}, "ground_state": {"method": "r²SCAN+rVV10", "program": "dft", "energy_above_hull_meV_per_atom": 190, "magnetic_order": "none"}, "notes_on_the_results": {"notes": ["Every transition is moved up by 1.38 eV, which makes the least direct gap 7.04 eV, as in HSE06. The band gap in HSE06 is 6.97 eV, and without phonons nothing is absorbed between the two.", "The transition across r²SCAN+rVV10's least direct gap, at the zone-boundary point k = (1, 0, 0), is weak: its Kane energy 2|p|²/m is 0.02 eV, as a mean over polarisations. The first transition at that point whose mean Kane energy is 1 eV or more lies 1.26 eV higher.", "The polarisations' onsets lie close together: their spread, from where one reaches 1 per μm to where all do, is 0.04 eV.", "Up to 14 eV, the mean ε₂, smoothed by 0.1 eV, has peaks of 2.6 at 8.4 eV and 0.53 at 9.7 eV.", "The remaining notes are on the crystal's structure and ground state.", "Its volume ends 7% smaller than in the measured structure from which it began. The calculation leaves out thermal and zero-point expansion."]}, "run_times": {"this_property": ["HSE06 single point with band energies (30 atoms, 24 k-points, bands at 5 k-points): 50 s on 16 vCPUs (Intel Xeon).", "r²SCAN+rVV10 single point with independent-particle optics (30 atoms, 64 k-points, 135 bands, k·p interpolation between the k-points): 27 s on 16 vCPUs (Intel Xeon).", "r²SCAN+rVV10 single point with independent-particle optics (30 atoms, 64 k-points, 1 k-point for the optics, 52 empty bands): 22 s on 16 vCPUs (Intel Xeon).", "Together these used 26 vCPU-minutes."]}}